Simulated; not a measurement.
{"formula": "La6MnSn2S14", "space_group": "P3", "property": "electric field gradients and quadrupole couplings", "method": {"name": "r²SCAN", "program": "dft", "known_error": "In our tests on 74 crystals, none a known magnet or with a U, 83 quadrupole couplings lay typically 10% from the measured ones, but small ones can be far off, and in four salts with nearly degenerate d orbitals Fe's Mössbauer splittings were mostly 1.6 to 3 times too large."}, "notes": ["The gradients are for atoms at rest. Vzz is the tensor's principal value of largest size. A coupling is the size of eQVzz/h, for the isotope's tabulated quadrupole moment Q (Stone, IAEA, INDC(NDS)-0833, 2021). A site's number counts its element's sites in the structure's order.", "Spin–orbit coupling is left out, which can move the gradients at and beside Sn. In our tests it moved some heavy elements' by next to nothing, and Bi's in Bi₂Se₃ by over half.", "The gradients are those of the magnetic state, whose order, uneven filling of the orbitals or slight distortion can give a site a gradient or an asymmetry that the structure's symmetry forbids. Where it makes a site's atoms differ, the largest is given. An NQR line leaves out the hyperfine field of that order, which would split it.", "The remaining notes are on the crystal's structure and ground state.", "r²SCAN can choose the wrong magnetic order, or give one to a crystal that really has none."], "caution": "Some of these results are doubtful; see the notes after them.", "structure": {"cell": {"a": 10.364, "c": 6.049}, "sites": [["La", "3d", 0.1338, 0.3559, 0], ["La", "3d", 0.3574, 0.2248, 0.4959], ["Mn", "1a", 0, 0, 0.7218], ["Sn", "1b", "1/3", "2/3", 0.578], ["Sn", "1c", "2/3", "1/3", 0.0705], ["S", "1b", "1/3", "2/3", 0.189], ["S", "1c", "2/3", "1/3", 0.6822], ["S", "3d", 0.092, 0.2451, 0.484], ["S", "3d", 0.092, 0.5755, 0.7424], ["S", "3d", 0.2444, 0.1501, 0.9539], ["S", "3d", 0.5145, 0.0924, 0.2362]], "relaxed_in": "r²SCAN", "starting_structure": "a guess, made by putting other elements into another crystal's structure, and relaxing or resizing it with learned potentials"}, "values": {"sites": {"La1": {"Vzz_1e21_V_per_m2": 8.77, "asymmetry": 0.84, "isotope": "139La", "quadrupole_coupling_size_MHz": 43.7, "highest_NQR_line_MHz": 8.66}, "La2": {"Vzz_1e21_V_per_m2": -9.59, "asymmetry": 0.99, "isotope": "139La", "quadrupole_coupling_size_MHz": 47.8, "highest_NQR_line_MHz": 9.14}, "Mn": {"Vzz_1e21_V_per_m2": -0.062, "asymmetry": 0.0, "Vzz_axis": "along c", "isotope": "55Mn", "quadrupole_coupling_size_MHz": 0.496, "highest_NQR_line_MHz": 0.149}, "Sn1": {"Vzz_1e21_V_per_m2": -3.38, "asymmetry": 0.0}, "Sn2": {"Vzz_1e21_V_per_m2": -4.2, "asymmetry": 0.0}, "S1": {"Vzz_1e21_V_per_m2": 12.8, "asymmetry": 0.0, "isotope": "33S", "quadrupole_coupling_size_MHz": 21.5, "highest_NQR_line_MHz": 10.7}, "S2": {"Vzz_1e21_V_per_m2": 13.1, "asymmetry": 0.0, "isotope": "33S", "quadrupole_coupling_size_MHz": 22.0, "highest_NQR_line_MHz": 11.0}, "S3": {"Vzz_1e21_V_per_m2": 3.62, "asymmetry": 0.05, "isotope": "33S", "quadrupole_coupling_size_MHz": 6.07, "highest_NQR_line_MHz": 3.04}, "S4": {"Vzz_1e21_V_per_m2": 12.7, "asymmetry": 0.1, "isotope": "33S", "quadrupole_coupling_size_MHz": 21.3, "highest_NQR_line_MHz": 10.7}, "S5": {"Vzz_1e21_V_per_m2": 3.04, "asymmetry": 0.5, "isotope": "33S", "quadrupole_coupling_size_MHz": 5.11, "highest_NQR_line_MHz": 2.66}, "S6": {"Vzz_1e21_V_per_m2": 12.7, "asymmetry": 0.12, "isotope": "33S", "quadrupole_coupling_size_MHz": 21.4, "highest_NQR_line_MHz": 10.7}}}, "ground_state": {"method": "r²SCAN", "program": "dft", "energy_above_hull_meV_per_atom": 0, "magnetic_order": "ferromagnetic", "kind_of_order_is_decided_in_this_method": false}, "notes_on_the_results": {"notes": ["By Löwdin's projections, Mn's d orbitals hold 5.34 electrons, and dxy + dx²−y² − (dxz + dyz)/2 − dz² is −0.02, with z along the axis of Vzz. These counts move charge from anions to cations, so they compare only between sites with like neighbours, and to about 0.03 electron. A positive imbalance makes Vzz more positive, but uneven p orbitals, which aren't counted, often outweigh it.", "Where the asymmetry is near 1, Vzz's sign and axis say little.", "The remaining notes are on the crystal's structure and ground state.", "The magnetic order is undecided, since the lowest states are too close to rank with confidence.", "The gap depends on the order: in r²SCAN and on the same k-points, another state, with opposed spins and no net moment, has a gap that is 0.14 eV wider.", "Without a U, the gap in r²SCAN of a compound with moments on an open d shell can be several times too narrow."]}, "run_times": {"this_property": ["r²SCAN single point with electric field gradients (23 atoms, 72 k-points, spin-polarised): 37 s on 16 vCPUs (AMD EPYC).", "r²SCAN single point (23 atoms, 72 k-points, spin-polarised): 54 s on 16 vCPUs (AMD EPYC).", "Together these used 24 vCPU-minutes."]}}